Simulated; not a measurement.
{"series": "Hf0.5Zr0.5O2, in a cell of 32 formula units, as a film at +2% strain", "what_changes": "the film's plane", "about": "These values are gathered from the members' own records, and the series may have further members that aren't given here. A pair of members is compared in the methods that have both. The methods disagree on it if two put it in opposite orders, each by more than any stated margin, and it's otherwise too close to tell if one is within that margin. Signs are counted likewise. A percentage is null where the mean size is within the margin. Agreement between methods doesn't show that they're right.", "quantities": [{"quantity": "the monoclinic (P2₁/c) phase's energy over that of the polar phase in the film's named orientation, in meV per formula unit"}, {"quantity": "the best-oriented polar phase's energy over that of the polar phase in the film's named orientation, in meV per formula unit"}, {"quantity": "the polar phase's gap, in eV", "methods_and_checks": ["DFT, from structures that the learned potential PET-MAD proposed. Each semilocal functional has its own relaxations, and any other method is a single point on those of r²SCAN+rVV10. A film is a bulk cell, strained from its own composition's stress-free polar phase. The gap counts a defect's level. The nearest checks against measurements follow. The HSE06 gap, against a film of Hf0.5Zr0.5O2: 6% too high on 1 value (mark 10%). This met our marks."], "agreement": {"margin": 0.03, "all methods": {"on_each_pair's_order": {"agree": 2, "disagree": 0, "too_close_to_tell": 4}}}}, {"quantity": "the barrier to uniform reversal by the tetragonal structure, in meV per formula unit"}, {"quantity": "the barrier to uniform reversal across the cation planes, in meV per formula unit"}, {"quantity": "the barrier on the lowest free path found, in meV per formula unit"}, {"quantity": "the polarisation that reverses by the tetragonal structure, in μC/cm²", "methods_and_checks": ["DFT, from structures that the learned potential PET-MAD proposed. Each semilocal functional has its own relaxations, and any other method is a single point on those of r²SCAN+rVV10. A film is a bulk cell, strained from its own composition's stress-free polar phase. The nearest checks against measurements follow, for r²SCAN+rVV10. The polarisation by the tetragonal route, against spontaneous ones inferred from Y-doped HfO2 films: 12% off on 3 values (mark 20%). This met our marks. That polarisation, against √3 times the remanent one of (111) HfO2 films with Ce, Y or Zr: 2.1 times as large on 5 values (mark 20%); the changes are 46% off; 2 of 2 go the right way. This missed our marks. A remanent value counts only the part of a film that is polar and switches."], "agreement": {"margin": 0.3, "all methods": {"on_each_pair's_order": {"agree": 3, "disagree": 2, "too_close_to_tell": 1}}}}, {"quantity": "the polarisation that reverses across the cation planes, in μC/cm²", "methods_and_checks": ["DFT, from structures that the learned potential PET-MAD proposed. Each semilocal functional has its own relaxations, and any other method is a single point on those of r²SCAN+rVV10. A film is a bulk cell, strained from its own composition's stress-free polar phase. The nearest checks against measurements follow, for r²SCAN+rVV10. The polarisation by the tetragonal route, against spontaneous ones inferred from Y-doped HfO2 films: 12% off on 3 values (mark 20%). This met our marks. That polarisation, against √3 times the remanent one of (111) HfO2 films with Ce, Y or Zr: 2.1 times as large on 5 values (mark 20%); the changes are 46% off; 2 of 2 go the right way. This missed our marks. A remanent value counts only the part of a film that is polar and switches."], "agreement": {"margin": 0.3, "all methods": {"on_each_pair's_order": {"agree": 0, "disagree": 1, "too_close_to_tell": 5}}}}]}